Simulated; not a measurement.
{"formula": "BaCo(PO4)2", "space_group": "R-3", "property": "electronic permittivity and Born charges", "method": {"name": "HSE06 perturbation theory, with the ions held, on the structure from r²SCAN+U (U = 2.3 eV on Co), in its magnetic order and averaged over that order's domains", "program": "dft", "known_error": "In our tests of HSE06 on 15 magnetic insulators, beside four in which it gave no value or didn't finish, the electronic permittivity was typically 6% from the measured one, and no crystal's mean error was much over 10%, except in two compounds of Eu, whose values were 20 and 51% too high."}, "notes": ["The indices and the reflectance, at normal incidence, hold well below the gap and above the vibrations, and the polarisability is by Clausius and Mossotti's relation. A single permittivity is a mean over directions, and the single index and the reflectance follow from the mean electronic permittivity. The principal indices are listed lowest first, and the birefringence is their spread.", "Tensors have x along a and y in the plane of a and b, and a Born tensor is that of the atom at its site's listed position, with a row for each direction of the field. An element's sites are numbered in the structure's order.", "The structure's stability wasn't tested in HSE06.", "The remaining notes are on the crystal's structure and ground state.", "In our tests on oxides, the gap in r²SCAN with a U missed measured ones by 0.5 eV on average, and was about as often too wide as too narrow.", "r²SCAN+U can choose the wrong magnetic order, or give one to a crystal that really has none."], "caution": "Some of these results are doubtful; see the notes after them.", "values": {"electronic_permittivity": 4.24, "refractive_index": 2.06, "principal_refractive_indices": [1.942, 2.116, 2.116], "birefringence": 0.174, "reflectance_below_the_gap": 0.12, "electronic_polarisability_Å3_per_formula_unit": 18.0, "electronic_permittivity_tensor": [[4.48, 0, 0], [0, 4.48, 0], [0, 0, 3.77]], "born_charges_e": [{"site": "Ba", "mean": 2.98, "tensor": [[2.83, -0.11, 0], [0.11, 2.83, 0], [0, 0, 3.29]]}, {"site": "Co", "mean": 3.85, "tensor": [[4.53, -0.39, 0], [0.39, 4.53, 0], [0, 0, 2.49]]}, {"site": "P", "mean": 4.48, "tensor": [[4.98, 1.8, 0], [-1.8, 4.98, 0], [0, 0, 3.48]]}, {"site": "O1", "mean": -2.12, "tensor": [[-1.83, -0.31, 0], [0.31, -1.83, 0], [0, 0, -2.68]]}, {"site": "O2", "mean": -1.93, "tensor": [[-2.77, -1.5, -1.08], [-0.68, -1.78, -0.34], [-0.77, -0.43, -1.23]]}]}, "structure": {"cell": {"a": 4.715, "c": 22.67}, "sites": [["Ba", "3a", 0, 0, 0], ["Co", "3b", 0, 0, 0.5], ["P", "6c", 0, 0, 0.2346], ["O", "6c", 0, 0, 0.3018], ["O", "18f", 0.0042, 0.3696, 0.8817]], "relaxed_in": "r²SCAN+U (U = 2.3 eV on Co)", "starting_structure": "a calculated one from the Alexandria database"}, "ground_state": {"method": "r²SCAN+U", "program": "dft", "energy_above_hull_meV_per_atom": 91, "magnetic_order": "antiferromagnetic"}, "notes_on_the_results": {"notes": ["Where the gap without exact exchange is narrow or closed, as it is here, HSE06's electronic permittivity can be far off."]}, "run_times": {"this_property": ["HSE06 single point (24 atoms, 36 k-points, spin-polarised): 7.4 min on 16 vCPUs (AMD EPYC).", "HSE06 DFPT permittivity and Born charges with their ground state (24 atoms, 36 k-points, further k-points of its own for the field's response, spin-polarised): 9.0 min on 32 vCPUs (Intel Xeon).", "Together these used 6.8 vCPU-hours."]}}